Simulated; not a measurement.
{"formula": "Sc4Pd3Au", "space_group": "R-3m", "property": "optical response and colour of a metal", "method": {"name": "r²SCAN", "program": "dft", "known_error": "In our tests on 21 metals, its reflectance near 633 nm missed the measured one by 4 percentage points in the median, but by 19 to 28 in copper, TiN and AuAl₂, and in an earlier test by 38 in VN."}, "notes": ["The spectrum is that of independent particles, without local fields or spin–orbit coupling. The free electrons' damping isn't calculated, but taken as 0.1 eV. The transitions between bands are smeared by 0.1 eV, and their lifetimes, which would smooth peaks and dips, are left out.", "A reflectance is a flat surface's at normal incidence, and the colour is that of its mirror reflection in daylight. They and ε are means over polarisations. The film is free-standing and has that mean ε, and the sunlight is AM1.5G. The sphere is far smaller than the wavelength, and a value for a range is a mean over photon energy. The dip is the lowest clear local minimum from 390 to 750 nm, and its place is only rough.", "The lowest plasmon is taken as the first energy at which ε₁ rises through zero with an ε₂ under 2, or under 5 if that zero is sharp. The strongest peak of energy loss can lie far higher. Over 8 eV ε₁ often grazes zero, so the plasmon can be many eV wide, and another zero could have counted. Its energy hasn't been tested against measurement."], "structure": {"cell": {"a": 4.691, "c": 23.013}, "sites": [["Sc", "6c", 0, 0, 0.1233], ["Sc", "6c", 0, 0, 0.3737], ["Pd", "3a", 0, 0, 0], ["Pd", "6c", 0, 0, 0.252], ["Au", "3b", 0, 0, 0.5]], "relaxed_in": "r²SCAN", "starting_structure": "a calculated one from the Alexandria database"}, "values": {"unscreened_plasma_energy_of_free_electrons_eV": 5.72, "least_unscreened_plasma_energy_over_polarisations_eV": 5.55, "polarisation_of_plasmon_and_onset": "none, as they are those of the mean ε", "lowest_plasmon_eV": 11.08, "interband_onset_eV": null, "reflectance_percent": {"450 nm": 21, "550 nm": 37, "633 nm": 60, "650 nm": 62}, "permittivity_at_633_nm": {"ε1": -5.1, "ε2": 5.2}, "dip_in_reflectance": {"wavelength_nm": 440, "reflectance_percent": 20}, "interband_ε2": {"0.5 eV": 30, "0.75 eV": 9.1, "1 eV": 9.4, "1.25 eV": 9.1, "1.5 eV": 6.4, "2 eV": 4.6, "3 eV": 4.9, "5 eV": 12}, "plasmonic_quality_−ε1/ε2_at_633_nm": 0.98, "colour_CIELAB": {"L*": 69, "a*": 15, "b*": 25, "C*": 29}, "sunlight_absorbed_by_an_opaque_piece_percent": 37, "daylight_through_a_10_nm_film_percent": 62, "width_of_hyperbolic_range_eV": 0.0, "absorption_of_a_small_sphere_in_water_um2_per_um3": {"400 to 700 nm": 31, "700 to 1350 nm": 6.7}, "mean_interband_ε2_from_800_to_2500_nm": 10}, "ground_state": {"method": "r²SCAN", "program": "dft", "energy_above_hull_meV_per_atom": 5, "magnetic_order": "none"}, "notes_on_the_results": {"notes": ["The free electrons' plasma energy is 5.72 eV (5.8 across c and 5.6 along c). The mean ε₁ first rises through zero at 2.36 eV, but with an ε₂ of 4.2 that is too damped to count as a plasmon. With such a loss a zero counts only if its width is under a fifth of its energy, and this one's width is 0.73 eV. The lowest zero that is sharp, or has little loss, is the plasmon at 11.08 eV.", "Up to 8 eV, the mean ε₂ of the transitions between bands has a local peak of 15 at 4.6 eV. It is already over 1 at 0.3 eV, the lowest energy that is looked at, so no onset is given. A clear window, in which it stays under 1 just above the plasmon, is looked for only where the plasmon lies under 5 eV.", "Between 0.5 and 5 eV, a small sphere of it in water absorbs with its most prominent peak at 2.15 eV, where its cross-section for each volume is 50 μm² per μm³ and ε is −2.6 + 4.3i. The sphere's plasmon needs ε₁ near −3.5 and a small ε₂."]}, "run_times": {"this_property": ["r²SCAN single point with independent-particle optics (8 atoms, 500 k-points, 139 bands, k·p interpolation between the k-points): 1.9 min on 4 vCPUs (AMD EPYC)."]}}